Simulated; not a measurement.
{"formula": "Ba2Pt4InSn3", "space_group": "P-4m2", "property": "plasma frequency and Fermi velocity", "method": {"name": "r²SCAN", "program": "The DFT code and BoltzTraP2 26.3.1", "known_error": "In our tests on 28 metals, its plasma frequencies missed the measured ones by 13% in the median and were mostly too high, most of all in the magnets Fe and FeSn, at 1.7 and 2.6 times the measured."}, "notes": ["BoltzTraP2 interpolated the bands from 550 irreducible k-points. The sums over the Fermi surface are at 300 K, without spin–orbit coupling. The plasma frequency is Drude's, unscreened. All electrons are taken to have one mean free path λ, which isn't calculated. Correlations that make electrons heavier are left out."], "values": {"plasma_frequency_eV": 4.09, "rms_fermi_velocity_1e5_m_per_s": 5.15, "resistivity_times_mean_free_path_1e-16_ohm_m2": 15.9, "lowest_plasma_frequency_eV": 3.23, "highest_plasma_frequency_eV": 4.46, "resistivity_times_mean_free_path_along_best_axis_1e-16_ohm_m2": 13.0, "resistivity_times_mean_free_path_along_worst_axis_1e-16_ohm_m2": 29.1}, "structure": {"cell": {"a": 4.767, "c": 10.688}, "sites": [["Ba", "2g", 0, 0.5, 0.2451], ["Pt", "1a", 0, 0, 0], ["Pt", "1b", 0.5, 0.5, 0], ["Pt", "2g", 0, 0.5, 0.6277], ["In", "1c", 0.5, 0.5, 0.5], ["Sn", "1d", 0, 0, 0.5], ["Sn", "2g", 0, 0.5, 0.8802]], "relaxed_in": "r²SCAN", "starting_structure": "a calculated one from the Alexandria database"}, "ground_state": {"method": "r²SCAN", "program": "dft", "energy_above_hull_meV_per_atom": 8, "magnetic_order": "none"}, "notes_on_the_results": {"notes": ["The plasma frequency is 4.46 eV in the ab plane and 3.23 along c, with a root mean square of 4.09. On their own k-mesh, these sums have 0.59 states per eV and atom at the Fermi level.", "The resistivity times λ is 13.0 × 10⁻¹⁶ Ω m² in the ab plane and 29.1 along c, with a harmonic mean of 15.9."]}, "run_times": {"this_property": ["r²SCAN single point with band energies (10 atoms, 192 k-points, bands at 40 k-points): 42 s on 4 vCPUs (AMD EPYC).", "r²SCAN single point with band energies, 6 runs (10 atoms, 192 k-points): from 17 s (bands at 93 k-points) to 43 s (bands at 320 k-points) on 16 vCPUs (AMD EPYC), summing to 3.3 min.", "BoltzTraP2, band interpolation and Boltzmann transport, 4 runs (10 atoms, 8 bands): from 4 s (40 irreducible k-points) to 7 s (550 irreducible k-points) on 4 vCPUs (AMD EPYC), summing to 21 s.", "Together these used 57 vCPU-minutes."]}}